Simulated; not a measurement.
{"subject": "Segregation of O to the coincidence interface of Rh(111) with Ti(0001)", "series": ["Guests at the coincidence interface of Rh(111) with Ti(0001), in which the guest changes", "O at the interfaces of Rh (fcc), in which the other material or the faces that meet changes"], "method": "Plane-wave PAW r²SCAN, at a cutoff of 540 eV, with no spin–orbit coupling, zero-point energy or entropy. The periodic cell has 148 sites and one guest for every 1.00 nm² of the interface, 10.7 Å from its images. Its size is fixed, and its second interface, whose atoms are held, is 13.2 Å away across the Rh. The learned potential PET-MAD proposed forms at the interface from 72 starts. r²SCAN relaxed 6 of those forms, mostly the likeliest to be lowest. The perfect crystal, in a cell of 108 sites, was searched likewise. The starts had the guest both on sites and in holes, and an atom that it replaces goes to the perfect crystal. A guest beside a vacancy wasn't tried, and a large one may lie lower there. Nor was it tried on the sites of the Ti or inside that, where it may lie lower. Relaxations ran to 0.015 eV/Å, looser than the program's default, on 4 k-points with a Gaussian smearing of 0.25 eV. Each energy is a single point on 25 k-points, at a smearing of 0.15 eV, with a search for lower electronic states, extrapolated to no smearing. In those the program solves a few k-points and interpolates to the rest, which isn't its default, and the search's trials take a coarser mesh. The other cells' meshes are about as dense. The other methods are such single points on r²SCAN's lowest structures, scaled to their own volume of Rh: PBEsol (510 eV, lengths × 0.9943) and RPBE (510 eV, lengths × 1.0142). Neighbours are an element's atoms up to 1.25 times as far as its nearest. A Bader charge is left out where the program warned that the basins are ill-defined. A segregation energy is a form's energy less that of the guest's lowest form in the perfect crystal, so a negative one means that the interface binds it. Whether the guest would dissolve or precipitate isn't tested.", "known_errors": "In our tests on 6 cases at interfaces, twice the area moved the lowest segregation energy by 0.04 eV on average (8% of the mean size, and at most 0.11 eV), and the change in the work of separation by 0.07 eV on average (8% of the mean size, and at most 0.18 eV). Harder searches on other potentials found a form over 0.05 eV lower, in the bulk or at the interface, in none of 20 random cases, and on the faces in 4 of 20. None of those tests had a compound wire or SiO2. ", "lab_check": "Too few measurements could be compared to pass or fail our segregation energies at interfaces. Against the only one, a loosely measured enthalpy at Al's interface with Al₂O₃, r²SCAN bound the guest too weakly, by 57% of the measured size.", "clean_interface": {"method": "r²SCAN", "surface_cells_of_wire_and_partner": [16, 13], "angle_between_their_shortest_lattice_vectors_deg": 13.9, "wire_strain_percent": 0, "partner_principal_strains_percent": [1.6, 1.6], "wire_thickness_A": 13.2, "partner_thickness_A": 9.0, "wire_atoms_in_a_full_layer": 16, "wire_atoms_added_at_the_interface": 0, "wires_outer_layers": [{"atoms": 16, "spacing_from_the_partners_first_layer_A": 2.08}], "pairs_across_the_interface": {"Rh-Ti": {"shortest_A": 2.28, "within_3.62_A": {"pairs_per_nm2": 54.0, "mean_A": 2.86}}}, "work_of_separation_J_m2": 5.47, "work_of_parting_one_layer_within_the_wire_J_m2": 3.25, "found_by": "learned potentials' searches over translations and the number of the wire's atoms, with the lowest forms relaxed in r²SCAN. The orientation and termination were chosen, and the interface was kept sharp."}, "doubts": ["Some of these results are doubtful; see the notes after them."], "in_the_perfect_crystal": [{"form": "interstitial", "r²SCAN": {"nearest_site_of_the_clean_cell_A": 1.64, "guest_to_neighbours_A": {"Rh": [1.91, 1.91, 1.91, 1.91]}, "guest_Voronoi_volume_A3": 10.2, "largest_move_of_the_host_A": 0.26, "guest_Bader_charge_e": -0.87}}, {"form": "in place of Rh", "r²SCAN": {"site_without_the_guest": {"neighbours": "12 Rh at a mean 2.69 Å", "Voronoi_volume_A3": 13.7}, "guest_off_that_site_A": 1.05, "guest_to_neighbours_A": {"Rh": [1.97, 1.97, 1.97]}, "guest_Voronoi_volume_A3": 12.9, "largest_move_of_the_host_A": 0.07, "guest_Bader_charge_e": -0.8, "above_the_lowest_eV": 0.29}}], "at_the_interface": [{"form": "interstitial, 1.5 Å from the plane, towards the Ti", "such_places_per_nm2": 1.0, "r²SCAN": {"nearest_site_of_the_clean_cell_A": 1.81, "guest_to_neighbours_A": {"Ti": [1.91, 1.91, 1.92, 1.92]}, "guest_Voronoi_volume_A3": 10.8, "largest_move_of_the_host_A": 0.1, "segregation_energy_eV": -5.73}}, {"form": "interstitial, 1.4 Å from the plane, towards the Ti", "such_places_per_nm2": 3.0, "r²SCAN": {"nearest_site_of_the_clean_cell_A": 1.63, "guest_to_neighbours_A": {"Ti": [1.9, 1.91, 1.91, 1.92]}, "guest_Voronoi_volume_A3": 10.7, "largest_move_of_the_host_A": 0.29, "segregation_energy_eV": -5.53}}, {"form": "interstitial, 1.5 Å from the plane, towards the Ti", "such_places_per_nm2": 3.0, "r²SCAN": {"nearest_site_of_the_clean_cell_A": 1.48, "guest_to_neighbours_A": {"Ti": [1.9, 1.9, 1.92, 1.93]}, "guest_Voronoi_volume_A3": 10.8, "largest_move_of_the_host_A": 0.49, "segregation_energy_eV": -5.4}}, {"form": "interstitial, 1.5 Å from the plane, towards the Ti", "such_places_per_nm2": 3.0, "r²SCAN": {"nearest_site_of_the_clean_cell_A": 1.68, "guest_to_neighbours_A": {"Ti": [1.89, 1.9, 1.92, 1.95]}, "guest_Voronoi_volume_A3": 10.6, "largest_move_of_the_host_A": 0.23, "segregation_energy_eV": -5.29}}, {"form": "interstitial, 1.6 Å from the plane, towards the Ti", "such_places_per_nm2": 3.0, "r²SCAN": {"nearest_site_of_the_clean_cell_A": 1.76, "guest_to_neighbours_A": {"Ti": [1.89, 1.89, 1.89, 1.9]}, "guest_Voronoi_volume_A3": 10.5, "largest_move_of_the_host_A": 0.14, "segregation_energy_eV": -5.26}}], "lowest_form": {"segregation_energy_eV": {"r²SCAN": -5.73, "PBEsol": -5.83, "RPBE": -5.45}, "agreement": "The methods agree on the sign. In r²SCAN, PBEsol and RPBE the interface binds the guest. They span 0.38 eV, or 7% of the largest."}, "cohesion": {"method": "The cell is parted between its two materials by 13 Å of vacuum, with a dipole correction, and relaxed. The change in the work of separation is the guest's energy on the faces less that in its lowest form at the interface (Rice and Wang's measure), so a positive one strengthens it and a negative one embrittles it. This is ideal brittle parting, with no plasticity, and it matters only as far as the guest gathers there. r²SCAN relaxed 5 of the potential's forms on the faces. The two materials stay joined at the cell's second interface.", "lab_check": "This sort missed its lab check, of the sign of a guest's effect on adhesion. With the guest in the lowest form that counted on either face, r²SCAN (in some cases r²SCAN+rVV10) had the right sign in 12 of 13 cases where it lowers a measured adhesion, and in 6 of 11 where it raises one (3 of 11 before we found values on oxides' faces unsound, and stopped counting them). With the guest kept on the wire's face those were 9 of 13 and 9 of 11. Most of the measurements are loose, and a bare face can be far more reactive than a real one.", "doubts": ["Some of these results are doubtful; see the notes after them."], "with_the_guest_on_the_face_of_the_wire": {"form": "added, 1.3 Å beyond the outermost plane of the face of Rh", "r²SCAN": {"guest_to_neighbours_A": {"Rh": [1.98, 1.98, 1.98]}, "largest_move_of_the_host_A": 0.1, "guest_Bader_charge_e": -0.79, "change_in_work_function_eV": 0.13, "segregation_energy_eV": -3.22}, "change_in_work_of_separation_eV_per_guest": {"r²SCAN": 2.51, "PBEsol": 2.27, "RPBE": 2.21}, "at_this_coverage": {"r²SCAN": {"J_m2": 0.4, "percent_of_the_clean_work": 7.3}}, "agreement": "The methods agree on the sign. In r²SCAN, PBEsol and RPBE it raises the work of this parting, which isn't the easiest. They span 0.30 eV, or 12% of the largest."}, "with_the_guest_on_the_face_of_the_other_material": {"form": "added, 1.1 Å beyond the outermost plane of the face of Ti", "r²SCAN": {"guest_to_neighbours_A": {"Ti": [1.93, 1.93, 1.93]}, "largest_move_of_the_host_A": 0.13, "change_in_work_function_eV": 0.03, "segregation_energy_eV": -7.13}, "change_in_work_of_separation_eV_per_guest": {"r²SCAN": -1.39, "PBEsol": -1.57, "RPBE": -1.58}, "at_this_coverage": {"r²SCAN": {"J_m2": -0.22, "percent_of_the_clean_work": -4.1}}, "agreement": "The methods agree on the sign. In r²SCAN, PBEsol and RPBE it lowers the work of separation of the interface. They span 0.19 eV, or 12% of the largest."}, "notes_on_the_results": {"doubts": ["In r²SCAN, PBEsol and RPBE, on the faces, the cell without the guest is magnetic, and the guest can change its moments.", "The clean Rh parts more easily within itself, so this isn't where the joint would break, and its own atoms may also gain by staying on the other face."]}}, "structure": {"about": "The lowest form at the interface, relaxed in r²SCAN, in Å, from the guest outwards. The interface is normal to z.", "cell": [[10.749, 0.0, 0.0], [-5.375, 9.309, 0.0], [-5.375, 3.103, 22.149]], "atoms": "O 0.00 0.00 0.00; Ti 0.00 0.01 1.91; Ti 1.82 -0.37 -0.48; Ti -1.23 -1.39 -0.48; Ti -0.59 1.76 -0.48; Rh 1.30 -0.83 -2.68; Rh -1.37 -0.70 -2.68; Rh 0.07 1.54 -2.68; Ti -3.36 0.90 -0.41; Ti 2.46 2.46 -0.40; Ti 0.90 -3.36 -0.41; Ti 2.09 -2.15 1.87; Ti -2.91 -0.73 1.87; Ti 0.82 2.89 1.87; Ti -0.85 -2.92 1.88; Ti -2.10 2.20 1.88; Ti 2.96 0.72 1.88; Rh -0.09 -3.10 -2.51; Rh 2.73 1.48 -2.51; Rh -2.65 1.63 -2.51; Ti 1.69 -0.47 4.16; Ti -1.26 -1.23 4.17; Ti -0.45 1.71 4.17; Ti 3.78 -2.58 -0.42; Ti 0.34 4.57 -0.42; Ti -4.13 -1.99 -0.42; Ti -2.10 -4.15 -0.44; Ti -2.55 3.89 -0.44; Ti 4.65 0.26 -0.44; Rh 3.97 -0.84 -2.48; Rh -2.71 -3.01 -2.48; Rh -1.26 3.86 -2.48; Rh 2.63 -3.17 -2.47; Rh 1.43 3.87 -2.47; Rh -4.06 -0.69 -2.47; Rh 0.00 0.00 -4.86; Ti 2.43 2.37 4.18; Ti 0.83 -3.29 4.18; Ti -3.27 0.92 4.18; Ti -4.95 1.44 1.90; Ti 4.98 -1.42 1.84; Rh 2.69 -0.03 -4.81; Rh -1.37 -2.31 -4.81; Rh -1.32 2.35 -4.81; Rh 1.33 -2.37 -4.81; Rh 1.38 2.34 -4.81; Rh -2.72 0.03 -4.81; Rh -5.36 1.58 -2.48; Rh -4.07 3.88 -2.48; Ti 3.72 -2.60 4.20; Ti 0.39 4.52 4.20; Ti -4.11 -1.92 4.20; Ti -5.37 3.10 -0.36; Ti -2.52 3.84 4.20; Ti 4.12 -4.29 1.84; Ti -4.14 4.30 1.90; Ti 0.00 0.00 6.40; Rh -0.01 -4.65 -4.77; Rh 4.04 2.32 -4.77; Rh -4.03 2.34 -4.77; Rh 4.03 -2.35 -4.77; Rh 5.37 -3.10 -2.45; Ti 2.07 -2.06 6.48; Ti -2.83 -0.76 6.48; Ti 0.75 2.83 6.48; Ti -0.93 -2.91 6.46; Ti 2.98 0.65 6.46; Ti -2.06 2.26 6.46; Rh -0.01 -1.56 -6.99; Rh 1.35 0.78 -6.99; Rh -1.35 0.79 -6.99; Rh 5.36 -0.01 -4.77; Rh 2.71 -4.66 -4.77; Ti -6.17 0.26 4.20; Ti -5.38 3.10 4.23; Rh 2.69 -1.57 -6.98; Rh -2.70 -1.54 -6.98; Rh 0.01 3.11 -6.98; Rh -1.35 -3.88 -6.97; Rh 4.03 0.78 -6.97; Rh -2.69 3.11 -6.97; Rh 1.34 -3.89 -6.97; Rh 2.70 3.11 -6.97; Rh -4.05 0.79 -6.97; Ti 7.03 -3.60 1.84; Ti -7.03 3.57 1.90; Rh -6.70 3.85 -2.48; Ti -4.81 1.41 6.47; Ti 5.05 -1.45 6.45; Ti -3.78 -3.65 6.45; Ti -1.27 5.10 6.45; Rh 6.70 -2.31 -4.77; Rh 5.39 -4.64 -4.77; Rh 1.32 -0.74 8.51; Rh -1.31 -0.77 8.51; Rh -0.02 1.52 8.51; Ti -4.19 4.45 6.47; Rh 5.36 -1.55 -6.96; Rh 4.03 -3.88 -6.96; Rh 0.10 -3.09 8.55; Rh 2.62 1.63 8.55; Rh -2.73 1.46 8.55; Rh 1.35 -0.78 -9.15; Rh -1.36 -0.77 -9.15; Rh 0.00 1.56 -9.15; Rh -5.38 3.11 -6.97; Rh 3.93 -0.77 8.51; Rh -2.64 -3.02 8.51; Rh -1.30 3.80 8.51; Rh 2.71 -3.20 8.52; Rh -4.13 -0.74 8.52; Rh 1.42 3.95 8.52; Rh -0.02 -3.11 -9.16; Rh 2.70 1.54 -9.16; Rh -2.69 1.57 -9.15; Ti -7.44 5.22 4.20; Rh 2.68 -3.10 -9.15; Rh 4.04 -0.78 -9.16; Ti -7.13 3.46 6.47; Rh -4.00 3.78 8.64; Rh -5.48 1.58 8.64; Rh 6.72 -3.87 -6.96; Rh 8.06 -4.63 -4.77; Rh 5.37 -3.10 8.49; Rh 1.34 -5.42 -9.16; Rh 5.38 1.56 -9.16; Rh 0.01 -1.55 10.80; Rh 1.34 0.79 10.80; Rh -1.35 0.77 10.80; Rh 5.37 -3.10 -9.15; Rh 2.69 -1.57 10.79; Rh -2.71 -1.54 10.79; Rh 0.02 3.12 10.79; Rh 4.03 -5.41 -9.16; Rh 6.72 -0.77 -9.15; Rh -2.66 3.08 10.83; Rh -4.07 0.77 10.82; Rh -6.65 3.96 8.64; Rh -1.33 5.42 10.79; Rh -5.40 -1.56 10.79; Rh -5.38 3.11 10.86; Rh 8.04 -3.11 -9.16; Rh 6.72 -5.43 -9.15; Rh -4.00 5.41 10.82; Rh -6.76 0.76 10.83; Rh -8.06 3.14 10.82; Rh -6.71 5.47 10.83; Rh 9.40 -5.44 -9.16; Rh -9.41 5.46 10.79"}, "notes_on_the_results": {"doubts": ["Some forms at the interface were set aside, since their host stayed below the clean cell's energy without the guest. So that cell isn't its own lowest form."]}, "run_times": ["relaxations with the learned potential PET-MAD, which propose the guest's sites, 3 runs (108 to 148 atoms): 64 to 777 s each on 16 vCPUs (AMD EPYC, Intel Xeon).", "r²SCAN relaxation, 4 runs (108 to 109 atoms): 141 to 276 s each on 8 vCPUs (AMD EPYC).", "r²SCAN single point, with a search for lower electronic states, in the DFT code, 2 runs (108 to 109 atoms): 40 to 45 s each on one H100.", "r²SCAN single point, with a search for lower electronic states, in the DFT code, 11 runs (108 to 149 atoms): 40 to 122 s each on one H200.", "PBEsol stresses of the perfect crystal, for its lattice, in the DFT code (1 atoms): 6 s on 16 vCPUs (AMD EPYC).", "PBEsol single point, with a search for lower electronic states, in the DFT code, 8 runs (108 to 149 atoms): 24 to 68 s each on one H200.", "RPBE stresses of the perfect crystal, for its lattice, in the DFT code (1 atoms): 5 s on 16 vCPUs (AMD EPYC).", "RPBE single point, with a search for lower electronic states, in the DFT code, 7 runs (109 to 149 atoms): 27 to 75 s each on one H200.", "RPBE single point, with a search for lower electronic states, in the DFT code (108 atoms): 22 s on one H100.", "r²SCAN relaxation, 10 runs (148 to 149 atoms): 261 to 588 s each on 16 vCPUs (AMD EPYC).", "r²SCAN single point, with a search for lower electronic states, in the DFT code, in which at least one calculation stopped for want of memory (148 atoms): 2,337 s on 16 vCPUs (Intel Xeon).", "r²SCAN relaxation, 7 runs (148 to 149 atoms): 43 to 76 s each on one H200."]}